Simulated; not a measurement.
{"formula": "C28H28Br2Cd2N4O10", "space_group": "P-1", "property": "effective masses", "method": {"name": "r²SCAN+rVV10 without spin–orbit coupling or phonons, as the bare bands' conductivity masses, averaged over each edge's carriers at 300 K", "program": "The DFT code and BoltzTraP2 26.3.1"}, "notes": ["A carrier's mass is the harmonic mean over directions.", "The distance to the next band is the least at one k-point, among the states within 0.1 eV of the edge.", "A density-of-states mass gives the effective density of states at 300 K, and can lie under the conductivity mass where a band isn't parabolic.", "Values are capped at 50 mₑ. A heavier mass is only rough, and the interpolation's noise can make it far too light.", "Coordinates of k are in the reciprocal axes of the conventional cell.", "The remaining notes are on the crystal's structure and ground state.", "The gap in r²SCAN+rVV10 is typically 20 to 30% too narrow, by our tests."], "caution": "Some of these results are doubtful; see the notes after them.", "values": {"electron_mass_mₑ": 8.5, "electron_masses_by_direction_mₑ": {"at 3° from a": 4.1, "at 23° from the normal to the ac plane": 12, "at 10° from the normal to the ab plane": 37}, "electron_mass_within_layers_mₑ": 11, "electron_density_of_states_mass_mₑ": 5.5, "effective_density_of_conduction_states_at_300_K_per_cm3": 3.2e+20, "conduction_bottom_at": "zone-boundary point k = (0.5, 0.5, 0)", "distance_to_the_next_conduction_band_eV": 0.09, "hole_mass_mₑ": "over 50", "hole_masses_by_direction_mₑ": {"at 9° from c": 48, "at 24° from the normal to the bc plane": "over 50", "normal to the ac plane": "over 50"}, "hole_mass_within_layers_mₑ": "over 50", "hole_density_of_states_mass_mₑ": 15, "effective_density_of_valence_states_at_300_K_per_cm3": 1.5e+21, "valence_top_at": "zone-boundary point k = (0.5, 0.5, 0.5)", "distance_to_the_next_valence_band_eV": 0.23}, "structure": {"cell": {"a": 8.27, "b": 10.043, "c": 11.016, "alpha": 72.86, "beta": 75.38, "gamma": 65.91}, "sites": [["N", "2i", 0.028, 0.4171, 0.2486], ["N", "2i", 0.1865, 0.461, 0.059], ["H", "2i", 0.0573, 0.2912, 0.759], ["H", "2i", 0.0428, 0.2008, 0.2438], ["H", "2i", 0.0797, 0.7414, 0.092], ["H", "2i", 0.1742, 0.6534, 0.2354], ["H", "2i", 0.1617, 0.0698, 0.5445], ["H", "2i", 0.244, 0.2559, 0.0043], ["H", "2i", 0.2183, 0.6522, 0.9349], ["H", "2i", 0.2575, 0.5059, 0.8618], ["H", "2i", 0.5018, 0.3934, 0.641], ["H", "2i", 0.4483, 0.5566, 0.6387], ["H", "2i", 0.4588, 0.4763, 0.147], ["H", "2i", 0.4632, 0.6441, 0.0413], ["H", "2i", 0.4648, 0.756, 0.7321], ["H", "2i", 0.4938, 0.8381, 0.2482], ["Cd", "2i", 0.1474, 0.5723, 0.5562], ["C", "2i", 0.0718, 0.6626, 0.1837], ["C", "2i", 0.0807, 0.2959, 0.1941], ["C", "2i", 0.0941, 0.5157, 0.165], ["C", "2i", 0.1792, 0.3218, 0.0765], ["C", "2i", 0.2675, 0.3088, 0.4639], ["C", "2i", 0.2472, 0.8192, 0.462], ["C", "2i", 0.2655, 0.0614, 0.4615], ["C", "2i", 0.2797, 0.5315, 0.944], ["C", "2i", 0.3239, 0.9396, 0.4048], ["C", "2i", 0.3392, 0.172, 0.4108], ["C", "2i", 0.4534, 0.93, 0.295], ["C", "2i", 0.4753, 0.1595, 0.3051], ["C", "2i", 0.4723, 0.96, 0.7522], ["C", "2i", 0.4791, 0.4776, 0.9473], ["O", "2i", 0.1174, 0.3385, 0.5374], ["O", "2i", 0.1558, 0.8147, 0.5713], ["O", "2i", 0.2809, 0.7226, 0.3963], ["O", "2i", 0.3547, 0.3942, 0.4334], ["O", "2i", 0.396, 0.4795, 0.6626], ["Br", "2i", 0.2987, 0.9695, 0.9041]], "relaxed_in": "r²SCAN+rVV10", "starting_structure": "a measured one from the Crystallography Open Database"}, "ground_state": {"method": "r²SCAN+rVV10", "program": "dft", "energy_above_hull_meV_per_atom": 191, "magnetic_order": "none"}, "notes_on_the_results": {"notes": ["Holes, whose edge lies at the zone-boundary point k = (0.5, 0.5, 0.5): 47.9 mₑ at 9° from c, 140 at 24° from the normal to the bc plane and 2300 normal to the ac plane, with a harmonic mean of 110. Within the layers the mass runs from 75 mₑ at 16° from [10−1] to 370 at 16° from b, with a harmonic mean of 120. Their density-of-states mass, with all bands and valleys, is 15.2 mₑ. At the edge's own wavevector, the next band lies 0.28 eV lower. Among the states within 0.1 eV of the edge, that vertical distance falls to about 0.23 eV.", "HSE06 puts the valence top at zone-boundary point k = (0.5, 0, 0.5), so the holes' masses may differ from these.", "The remaining notes are on the crystal's structure and ground state.", "Its volume ends 6% smaller than in the measured structure from which it began. The calculation leaves out thermal and zero-point expansion."], "on_the_method": {"known_error": "We have no test on bands as narrow as its electrons' and holes', whose masses depend strongly on the functional, and whose real carriers often hop as small polarons."}}, "run_times": {"this_property": ["r²SCAN+rVV10 single point with band energies, 5 runs (74 atoms, 12 k-points): from 10 s (bands at 1 k-point) to 89 s (bands at 320 k-points) on 16 vCPUs (AMD EPYC), summing to 4.7 min.", "BoltzTraP2, band interpolation and Boltzmann transport (74 atoms, 4 bands, 123 irreducible k-points): 2 s on 4 vCPUs (Intel Xeon).", "Together these used 76 vCPU-minutes."]}}